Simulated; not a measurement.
{"formula": "CuO", "space_group": "P4_2/mmc", "property": "the electronic and static permittivities, Born charges and optical vibrations at Γ", "method": {"name": "a repeat of the dielectric response, starting from the crystal as relaxed in r²SCAN", "program": "VASP 6.6.1", "the_first_calculation_was_run_in": "r²SCAN, with HSE06's ε∞", "as_run": ["The electronic permittivity wasn't repeated. The ions' part of the permittivity wasn't repeated. In r²SCAN the least direct gap is only 0.82 eV, and under 1 eV VASP's response needs more k-points than we give it time for."], "the_first_calculation_in_general": "Perturbation theory gives the electronic permittivity and, except in most magnets, the Born charges. Where it can't take the ground state's functional, another stands in. Harmonic vibrations give the ions' part. Against measurements, r²SCAN's electronic permittivity was typically 5% off (HSE06's 2%), at worst 31% high or 66% low, and the top frequency 3%. Across 120 crystals, r²SCAN's static permittivity was typically 4% off below 20, and 21% above. Our DFT code gives the electrons' response and force constants. A repeat uses VASP. Our own scripts take slopes where runs give only forces or Berry phases, impose symmetry and sum rules, find the modes, and apply Gonze and Lee's formulas."}, "caution": "Some of these results are doubtful; see the notes after them.", "values": {"lowest_optical_vibration_at_Γ_in_cm⁻¹": 176, "highest_vibration_at_Γ_without_the_longitudinal_shift_in_cm⁻¹": 617}, "structure": {"cell": {"a": 2.894, "c": 5.141}, "sites": [["Cu", "2c", 0, 0.5, 0], ["O", "2e", 0, 0, 0.25]], "relaxed_in": "r²SCAN", "starting_structure": "a measured one from the Crystallography Open Database"}, "notes_on_the_results": {"notes": ["The Born charges weren't repeated either, so only the lowest and highest transverse frequencies count as repeated.", "VASP calculated the vibrations at Γ from displacements in r²SCAN, for the crystal as our DFT code relaxed it, in its magnetic order and averaged over that order's domains.", "Optical vibrations at Γ in cm⁻¹, each with the element that has the largest share of its kinetic energy: 176 (×2, 95% Cu), 314 (100% Cu), 318 (×2, 100% O), 503 (×2, 75% O), 534 (80% O), 617 (100% O). In a polar crystal these are the transverse frequencies."]}, "run_times": {"this_calculation": ["VASP, r²SCAN forces in one displaced cell for Γ phonons, 12 runs (8 atoms, 243 k-points, spin-polarised): 1.9 to 5.9 min each on 16 vCPUs, summing to 45 min."]}}